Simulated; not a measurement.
{"formula": "RbMnCrF6", "space_group": "P312", "property": "effective masses", "method": {"name": "r²SCAN+U without spin–orbit coupling or phonons, as the bare bands' conductivity masses, averaged over each edge's carriers at 300 K", "program": "The DFT code and BoltzTraP2 26.3.1"}, "notes": ["A carrier's mass is the harmonic mean over directions.", "The distance to the next band is the least at one k-point, among the states within 0.1 eV of the edge.", "A density-of-states mass is that of one band with both spins which would hold as many carriers.", "The moments are held in their order, which a real crystal may have lost at 300 K. Another order, even of nearly the same energy, can halve or double a heavy mass.", "Values are capped at 50 mₑ. A heavier mass is only rough, and the interpolation's noise can make it far too light.", "These masses can depend strongly on the U, and with the same U two codes differed by a quarter in one of our tests. Real carriers in such a crystal may hop as small polarons, which are left out.", "Coordinates of k are in the reciprocal axes of the conventional cell.", "The remaining notes are on the crystal's structure and ground state.", "In our tests on five chlorides and bromides, the gap in r²SCAN with a U was up to 1.5 eV too narrow. We have tested no fluoride, whose gap may be several eV too narrow.", "r²SCAN+U can choose the wrong magnetic order, or give one to a crystal that really has none."], "caution": "Some of these results are doubtful; see the notes after them.", "values": {"electron_mass_mₑ": 16, "electron_masses_by_direction_mₑ": {"in the ab plane": 15, "along c": 17}, "electron_density_of_states_mass_mₑ": 12, "effective_density_of_conduction_states_at_300_K_per_cm3": 1e+21, "conduction_bottom_at": "near k = (0.66, −0.32, 0.31)", "distance_to_the_next_conduction_band_of_its_spin_eV": 0.02, "distance_to_the_conduction_bottom_of_the_other_spin_eV": 0.91, "hole_mass_mₑ": "over 50", "hole_masses_by_direction_mₑ": {"in the ab plane": "over 50", "along c": "over 50"}, "hole_density_of_states_mass_mₑ": 30, "effective_density_of_valence_states_at_300_K_per_cm3": 4.2e+21, "valence_top_at": "near k = (0.34, 0.33, 0.03)", "distance_to_the_next_valence_band_of_its_spin_eV": 0.0, "distance_to_the_valence_top_of_the_other_spin_eV": 2.98}, "structure": {"cell": {"a": 5.441, "c": 5.998}, "sites": [["Rb", "1a", 0, 0, 0], ["Mn", "1d", "1/3", "2/3", 0.5], ["Cr", "1f", "2/3", "1/3", 0.5], ["F", "6l", 0.3894, 0.0281, 0.6797]], "relaxed_in": "r²SCAN+U (U = 1.7 eV on Mn and 1 eV on Cr)", "starting_structure": "a calculated one from the Alexandria database"}, "ground_state": {"method": "r²SCAN+U", "program": "dft", "energy_above_hull_meV_per_atom": 8, "magnetic_order": "ferromagnetic", "kind_of_order_is_decided_in_this_method": false}, "notes_on_the_results": {"notes": ["Holes, whose edge lies at a point near k = (0.34, 0.33, 0.03): 120 mₑ in the ab plane and 280 along c, with a harmonic mean of 150. Their density-of-states mass, that of one band with both spins which would hold as many carriers as all their valleys do, is 30.3 mₑ. At the edge's own wavevector, the next band of its spin lies 0.07 eV lower. Among the states within 0.1 eV of the edge, that vertical distance falls to zero. The other spin's edge lies about 2.98 eV lower.", "HSE06 puts the valence top near k = (0, 0, 0.15), so the holes' masses may differ from these.", "The remaining notes are on the crystal's structure and ground state.", "Another structure of this formula, one from our own calculations in space group Imma, lies 8 meV per atom below the crystal.", "The magnetic order is undecided, since the lowest states are too close to rank with confidence."], "on_the_method": {"known_error": "We have no test on magnets or on bands as narrow as its electrons' and holes', whose masses depend strongly on the functional and the U, and whose real carriers often hop as small polarons."}}, "run_times": {"this_property": ["r²SCAN+U single point with band energies, 4 runs (9 atoms, 392 k-points, spin-polarised): from 13 s (bands at 55 k-points) to 25 s (bands at 320 k-points) on 16 vCPUs, summing to 73 s.", "r²SCAN+U single point with band energies (9 atoms, 392 k-points, bands at 2 k-points, spin-polarised): 32 s on 4 vCPUs (Intel Xeon).", "BoltzTraP2, band interpolation and Boltzmann transport (9 atoms, 4 bands, 61 irreducible k-points): 5 s on 4 vCPUs (AMD EPYC).", "Together these used 22 vCPU-minutes."]}}